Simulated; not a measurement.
{"formula": "Ni3P", "space_group": "I-4", "property": "relaxed structure and ground state", "method": {"name": "vdW-DF-cx", "program": "VASP 6.6.1", "in_general": "The crystal is relaxed with density functional theory in VASP, a plane-wave PAW code, using vdW-DF-cx, a nonlocal van der Waals functional, with spin. DFT starts from a learned potential's guess (PET-MAD or PET-OMat) where that lies near the starting structure, and from the starting structure too where the guess goes far. A few collinear magnetic orders are tried wherever a moment survives, and the relaxation keeps the starting symmetry unless such an order lowers it. All this is at 0 K, for perfectly ordered crystals, without zero-point energy, spin–orbit coupling or a Hubbard U. VASP gives the energies, forces and stresses, and our own optimiser moves the atoms and the cell, with the stress corrected for the finite cutoff."}, "structure": {"cell": {"a": 8.871, "c": 4.337}, "sites": [["Ni", "8g", 0.0325, 0.1346, 0.2262], ["Ni", "8g", 0.0768, 0.6119, 0.0096], ["Ni", "8g", 0.1686, 0.7204, 0.4948], ["P", "8g", 0.0481, 0.2147, 0.7302]], "relaxed_in": "vdW-DF-cx", "starting_structure": "a measured one from the Crystallography Open Database", "before_relaxation": {"space_group": "I-4", "cell": {"a": 8.95, "c": 4.385}, "sites": [["Ni", "8g", 0.031, 0.1349, 0.222], ["Ni", "8g", 0.0783, 0.6132, 0.002], ["Ni", "8g", 0.1677, 0.7201, 0.5], ["P", "8g", 0.0458, 0.2131, 0.73]]}}, "values": {"volume_Å3_per_atom": 10.66, "density_g_per_cm3": 8.06, "formation_energy_eV_per_atom": -0.475, "band_gap_eV": 0.0, "magnetic_order": "none"}, "measured": ["Measured at an unlisted temperature: a = 8.950 Å and c = 4.385 Å (Skála and Drábek, Mineralogical Magazine, 2003; COD 9011823). The relaxed volume is 2.8% smaller. In the measured cell, the relaxed fractional coordinates put every atom within 0.04 Å of its measured place."], "notes_on_the_results": {"notes": ["Relaxed Ni₃P: space group I-4, 16 atoms in the primitive cell, 10.66 Å³ per atom, 8.06 g/cm³", "Neighbours: Ni1 has 4 P (1 at 2.27, 2 at 2.30 and 1 at 2.33 Å) and 7 Ni at 2.46 to 2.62 Å. Ni2 has 2 P at 2.20 and 2.25 Å and 12 Ni at 2.41 to 2.89 Å. Ni3 has 3 P (1 at 2.20, 1 at 2.25 and 1 at 2.31 Å) and 10 Ni at 2.45 to 2.80 Å. P has 9 Ni at 2.20 to 2.33 Å.", "Formation energy: −0.475 eV per atom, from ferromagnetic fcc Ni (space group Fm-3m) and black P (space group Cmce; measured enthalpies start from red P or else from white P, which lies higher).", "Magnetism: no moments. No lower state came from starting with parallel or opposed spins.", "Band gap (vdW-DF-cx): none, so it is a metal. The density of states at the Fermi level, averaged over about 0.1 eV, is 0.55 per eV per atom."]}, "run_times": {"this_calculation": ["VASP, vdW-DF-cx single point, 12 runs: from 71 s (16 atoms, 24 k-points, spin-polarised, light settings) to 21 min (32 atoms, 96 k-points, spin-polarised, light settings) on 32 vCPUs, summing to 67 min.", "The learned potential PET-OMat, finite-difference Hessian to precondition DFT's relaxation (16 atoms): 10 s on 4 vCPUs (AMD EPYC).", "VASP, vdW-DF-cx relaxation (16 atoms, 160 k-points, 4 steps): 9.2 min on 32 vCPUs (AMD EPYC).", "VASP, vdW-DF-cx single point with band energies (16 atoms, 320 k-points, bands at 101 k-points): 4.5 min on 32 vCPUs (AMD EPYC).", "Together these used 43 vCPU-hours."]}}